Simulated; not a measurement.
{"formula": "Li2ZnRhF8", "space_group": "Cmmm", "property": "refractive index and optical absorption", "method": {"name": "r²SCAN by independent particles, moved to HSE06's gap, without excitons, local fields, phonons or spin–orbit coupling", "program": "dft", "known_error": "We have no test on magnets, and in our tests on 54 other crystals with direct gaps over 1.2 eV, it missed the refractive index measured below the gap by 3% on average."}, "notes": ["The onsets share the error of HSE06's gap. In our one test on a magnet of a 4d or 5d metal HSE06's gap was about 2 eV wider than the measured one, and in 44 magnetic insulators of 3d metals it missed by 0.7 eV on average.", "Coordinates of k are in the reciprocal axes of the conventional cell.", "The remaining notes are on the crystal's structure and ground state.", "r²SCAN can choose the wrong magnetic order, or give one to a crystal that really has none."], "caution": "Some of these results are doubtful; see the notes after them.", "values": {"refractive_index_at_long_wavelengths": 1.66, "electronic_permittivity": 2.75, "refractive_index_at_589_nm": 1.76, "refractive_index_at_589_nm_by_polarisation": {"along a": 1.84, "along b": 1.73, "along c": 1.71}, "birefringence_at_long_wavelengths": 0.101, "birefringence_at_589_nm": 0.135, "abbe_number": null, "onset_of_direct_absorption_at_1_per_μm_eV": 2.21, "onset_above_band_gap_eV": 0.04, "onset_of_direct_absorption_at_10_per_μm_eV": 4.21, "direct_absorption_at_589_nm_per_μm": 0, "efficiency_of_an_ideal_solar_cell_0.5_μm_thick_by_direct_absorption_percent": 13.4}, "structure": {"cell": {"a": 6.366, "b": 6.657, "c": 6.281}, "sites": [["Li", "4k", 0, 0, 0.2263], ["Zn", "2b", 0.5, 0, 0], ["Rh", "2c", 0.5, 0, 0.5], ["F", "4g", 0.2032, 0, 0], ["F", "4h", 0.2034, 0, 0.5], ["F", "8n", 0, 0.3052, 0.2712]], "relaxed_in": "r²SCAN", "starting_structure": "a calculated one from the Alexandria database"}, "ground_state": {"method": "r²SCAN", "program": "dft", "energy_above_hull_meV_per_atom": 37, "magnetic_order": "ferromagnetic", "kind_of_order_is_decided_in_this_method": false}, "notes_on_the_results": {"notes": ["Every transition is moved up by 1.78 eV, which makes the least direct gap 2.17 eV, as in HSE06. That is also its band gap.", "The transition across r²SCAN's least direct gap, at the zone-boundary point k = (0, 0, 0.5), is forbidden or nearly so: its Kane energy 2|p|²/m is under 0.01 eV. No transition at that point up to 3.0 eV higher has a mean Kane energy of 1 eV.", "Some polarisation reaches 1 per μm at 2.20 eV, and at 2.28 eV all of them do, a spread of 0.09 eV. By axis, it is first reached at 2.23 eV along a, 2.20 eV along b and 2.28 eV along c.", "Up to 9 eV, the mean ε₂, smoothed by 0.1 eV, has 5 peaks, of which the lowest in energy and the most prominent are 0.56 at 2.4 eV, 1.8 at 5.1 eV, 1.0 at 6.4 eV and 4.0 at 8.4 eV.", "The mean index doesn't rise from 656 nm to 486, where it is 1.71 and 1.60, so it has no Abbe number.", "Sunlight (AM1.5G) offers 11.1 mA/cm² above the band gap of 2.17 eV, of which a film 500 nm thick on a mirror, with no reflection at its front, absorbs 7.8. With only the radiative loss of a perfect absorber with that gap, a film's efficiency would be 13.4%. That is as uncertain as the absorption near the edge.", "The shift exceeds the gap that it corrects, so the strength of the absorption near the edge is uncertain. Where that absorption is strong, the index is uncertain too, even at long wavelengths. In a magnet one shift for all transitions is crude, and those within an ion's own shell, which colour many such crystals, are missing.", "The remaining notes are on the crystal's structure and ground state.", "The magnetic order is undecided, since the lowest states are too close to rank with confidence.", "The gap depends on the order: in r²SCAN and on the same k-points, another state, with opposed spins and no net moment, has a gap that is 0.09 eV wider.", "Without a U, the gap in r²SCAN of a compound with moments on an open d shell can be several times too narrow.", "The ground state leaves out spin–orbit coupling, which is strong on Rh, and can change or remove the moments, and with them the order and any gap."]}, "run_times": {"this_property": ["HSE06 single point with band energies (12 atoms, 64 k-points, bands at 2 k-points, spin-polarised): 46 s on 16 vCPUs (Intel Xeon).", "r²SCAN single point with independent-particle optics (12 atoms, 300 k-points, 75-point k-mesh for the optics, 83 bands, k·p interpolation between the k-points, spin-polarised): 2.0 min on 4 vCPUs (Intel Xeon).", "r²SCAN single point with independent-particle optics (12 atoms, 300 k-points, 1 k-point for the optics, 20 empty bands, spin-polarised): 1.8 min on 4 vCPUs (Intel Xeon).", "Together these used 27 vCPU-minutes."]}}